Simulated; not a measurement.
{"formula": "LaRuP", "space_group": "P2_13", "property": "Bader charges", "method": {"name": "r²SCAN, with Bader's analysis of the density", "program": "our DFT code", "known_error": "In our tests on over 100 crystals, our DFT code's and VASP's mean charges of an element differed by 0.01 e in the median, and by about 0.3 e at most, in perchlorates, where our DFT code's match a calculation with all the electrons."}, "notes": ["A Bader charge is not an oxidation state: in a salt it's usually smaller, and in an alloy it also counts how the atoms share the space.", "Our own script averages the atoms' charges, and gives any maximum of the density on a bond between two like atoms of a non-metal or metalloid to those atoms.", "Electrons between the atoms, as in an electride, count as an atom's unless the density has a maximum there."], "values": {"mean_charges_e": {"La": 1.5, "Ru": -0.66, "P": -0.84}, "mean_basin_volumes_Å3": {"La": 21.9, "Ru": 21.0, "P": 19.3}}, "structure": {"cell": {"a": 6.289}, "sites": [["La", "4a", 0.1173, 0.1173, 0.1173], ["Ru", "4a", 0.4216, 0.4216, 0.4216], ["P", "4a", 0.8352, 0.8352, 0.8352]], "relaxed_in": "r²SCAN", "starting_structure": "a calculated one from the Alexandria database"}, "ground_state": {"method": "r²SCAN", "program": "our DFT code", "energy_above_hull_meV_per_atom": 109, "magnetic_order": "none"}, "run_times": {"this_property": ["Our DFT code, r²SCAN single point with Bader charges (12 atoms, 432 k-points): 40 s on 4 vCPUs (AMD EPYC)."]}}